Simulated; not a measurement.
{"film": "amorphous In–Ga–Zn oxide (In:Ga:Zn = 1:2:1)", "defect": "an oxygen vacancy", "method": "Plane-wave PAW DFT in VASP 6.6.1, with the potentials In_d, Ga_d_GW, Zn, O and H, at 450 eV, in a periodic amorphous cell of about 72 metal atoms, made self-consistent at the one k-point (¼, ¼, ¼). Each run begins with a rough one in PBEsol, which in a charged cell gives a BRMIX warning, as it starts from neutral atoms. Every run is a single point at a structure that r²SCAN relaxed in our DFT code, in a cell that a learned potential had quenched. A defect's structure is a minimum from a search about one site. It needn't be the lowest there, nor its charge the stable one. The cell has one defect for about 100 O, and a uniform background cancels any charge. Its O are matched to the perfect film's by the least movement, which also names any vacant site, and a distance from the defect is from the nearest of that site and its H. r²SCAN and LAK are meta-GGAs, and HSE06 is a screened hybrid. A quadrupole coupling, as NMR sees it, is C_Q = eQV_zz/h, where V_zz is the largest principal value in size of the electric field gradient at the nucleus, with the atoms at rest and no spin. η is that tensor's asymmetry, from 0 to 1, and near 1 the sign of C_Q means little. Q is 2.85783 for ²H, −25.58 for ¹⁷O, 772 for ¹¹⁵In, 107 for ⁷¹Ga and 122 for ⁶⁷Zn, in mb (Pyykkö, Mol. Phys. 116, 1328, 2018), the last good to 8%. The cores are frozen, so their polarisation is left out. The atoms described are any H, any hydroxyl's O, the nearest metal to any H on metal and, where electrons are trapped, the nearby metal or pair of metals whose spheres gain most s electrons in r²SCAN. Beside an H, those must also match the metals that hold the electrons in our DFT code. If that leaves no O or no metal, the most changed one is added, which is that within 4 Å whose 1s level the defect moves most, up or down. In, Ga and Zn count as bonded to O within 2.65, 2.35 and 2.5 Å, and to H within 2.45, 2.2 and 2.25, and H to O within 1.3.", "film's_making": "The film is modelled by 8 cubic, periodic and stoichiometric cells of 171 atoms, with no surface and no hydrogen of their own. A learned potential cooled each from a melt, at 10 K/ps from 1,900 to 700 K, at no pressure. r²SCAN relaxed the cells to zero pressure, though a cube keeps a shear stress of about 1 GPa, and aged them: it put a vacancy (neutral, and +2) or a proton at each O, or a hydride beside each metal atom, relaxed, undid that and relaxed again, and kept any form that was over 0.04 eV lower with no O–O or metal–metal bond. A wider search can still find lower ones. A sputtered or ALD film isn't made so, and its structure may differ.", "known_errors": "Against PySCF's r²SCAN with all electrons in 11 small molecules, the gradients at In, Ga and Zn were on average 10 to 12% too small with the usual potentials, and 2 to 4% with semicore ones, which free the next s and p shells. With either they were about 4% too small at O, and 3% too large at H. In four cells of amorphous InGaZnO₄, semicore potentials raised In's by 10%, Ga's by 9% and Zn's by 4%. No value here is corrected for that. In five defects' cells with the usual potentials, a cutoff of 600 eV or four k-points moved an element's in r²SCAN by under 1% on average. No larger cell was tried, and no second code has repeated a film.", "lab_check": "Against seven measured couplings of Zn, Ga and O in crystalline oxides and hydroxides, r²SCAN's median miss was 20%, which misses our bar of 15%, LAK's 20% and HSE06's 18%. r²SCAN's were 20 to 26% too small at three Ga, 43% at the one Zn, and up to 17% too large at three O. With semicore potentials, which we tried afterwards, its median miss was 18%. We found none at In or H, or in a film.", "series": "Quadrupole couplings: oxygen vacancies in amorphous In–Ga–Zn oxide (In:Ga:Zn = 1:2:1)", "cell": {"name": "cell 5, site 163", "atoms_with_no_defect": "In18 Ga36 Zn18 O99", "side_Å": 13.03, "film's_density_g/cm³": 5.66}, "charge": "+2", "metals_about_the_vacant_site_in_the_perfect_film": "InGaZn", "atoms_within_4_Å_of_the_defect_or_described_below,_by_their_numbers_in_this_cell,_xyz_in_Å": "the vacant site: 0.00 0.00 0.00; O 156: 1.77 1.42 -0.81; Zn 59: 0.54 2.48 0.24; O 113: -2.13 -0.43 -1.47; In 12: 2.01 -0.40 -1.84; Ga 42: -2.55 -1.28 0.16; O 114: -1.54 -2.71 0.64; O 111: 0.44 -1.11 -2.97; Ga 25: -1.06 -0.02 -3.03; Zn 61: 2.28 -2.07 1.07; O 140: -0.55 2.71 1.80; O 122: -2.87 -0.26 1.68; O 100: 3.16 -0.26 1.11; O 145: 2.52 -2.20 -0.96; O 141: -0.52 1.77 -3.07; Ga 26: 3.34 1.42 0.42; O 86: -0.66 3.60 -0.98; Zn 62: 0.57 -0.54 3.84; O 155: 1.29 1.22 3.52; Zn 57: -0.73 -3.11 2.34; O 169: 2.07 -1.58 3.04", "about_this_form": ["The perfect film here is a lower form of the cell, to which the search for this defect led."], "nuclei": [{"nucleus": "¹⁷O of atom 156", "is": "the most changed O within 4 Å", "neighbours_(and_how_many_O_each_metal_has)": "Zn at 1.94 Å (4 O), Ga at 1.99 Å (4 O), In at 2.10 Å (4 O), Zn at 2.11 Å (5 O)", "from_the_defect_Å": 2.41, "in_the_perfect_film": "Ga at 1.90 Å (4 O), Zn at 1.99 Å (4 O), Zn at 2.00 Å (5 O), In at 2.19 Å (5 O)", "moved_from_there_Å": 0.41, "in_the_perfect_film_in_r²SCAN": {"C_Q_MHz": -2.0, "η": 0.1}, "C_Q_MHz": {"r²SCAN": 1.86, "LAK": 1.75, "HSE06": -1.97}, "η": {"r²SCAN": 0.96, "LAK": 0.81, "HSE06": 0.97}}, {"nucleus": "⁶⁷Zn of atom 59", "is": "the most changed metal within 4 Å", "neighbours": "O at 1.91, 1.94, 2.05 and 2.32 Å; nearest metal Ga at 3.00 Å", "from_the_defect_Å": 2.55, "in_the_perfect_film": "O at 1.93, 1.99, 2.01 and 2.08 Å; nearest metal In at 3.16 Å", "moved_from_there_Å": 0.67, "in_the_perfect_film_in_r²SCAN": {"C_Q_MHz": 21.1, "η": 0.86}, "C_Q_MHz": {"r²SCAN": 36.5, "LAK": 37.2, "HSE06": 36.9}, "η": {"r²SCAN": 0.77, "LAK": 0.76, "HSE06": 0.81}}], "other_atoms_within_4_Å": {"columns": "the atom (and its neighbours), its distance from the defect in Å, C_Q in MHz in the perfect film in r²SCAN, the same here in r²SCAN, LAK and HSE06, and η here in r²SCAN", "rows": ["O 113 (Ga3) 2.62 5.00 5.72 5.33 5.96 0.97", "In 12 (4 O, was 5 O) 2.75 186 -268 -263 -284 0.52", "Ga 42 (4 O) 2.85 -19.2 22.1 22.1 23.0 0.27", "O 114 (Ga2Zn) 3.19 4.26 3.77 3.59 3.91 0.68", "O 111 (InGa2) 3.20 5.85 6.32 5.85 6.57 0.26", "Ga 25 (4 O) 3.21 -10.0 12.7 12.8 13.2 0.71", "Zn 61 (5 O) 3.26 22.2 21.7 22.3 21.8 0.48", "O 140 (InGaZn) 3.30 5.18 4.90 4.63 5.07 0.41", "O 122 (InGa2) 3.34 6.19 5.30 4.86 5.56 0.81", "O 100 (Ga2Zn) 3.36 4.67 4.49 4.08 4.72 0.62", "O 145 (InZn3) 3.48 2.88 3.30 3.25 3.36 0.50", "O 141 (Ga3) 3.58 5.16 5.09 4.80 5.27 0.72", "Ga 26 (4 O) 3.65 -18.0 25.2 25.6 26.0 0.92", "O 86 (Ga2Zn) 3.79 5.58 5.39 5.04 5.57 0.61", "Zn 62 (4 O) 3.92 -19.5 -18.8 -19.0 -19.6 0.91", "O 155 (GaZn2) 3.94 5.24 5.03 4.60 5.25 0.17", "Zn 57 (4 O) 3.96 24.4 27.3 27.9 27.7 0.26", "O 169 (Ga2Zn2) 4.00 -1.95 -2.02 -1.93 -2.13 0.77"]}, "run_times": ["r²SCAN ground state, with core levels and field gradients, in VASP, 2 runs (170 to 171 atoms): 688 to 1,218 s each on 16 vCPUs (AMD EPYC).", "LAK ground state, with core levels and field gradients, in VASP (170 atoms): 1,078 s on 16 vCPUs (AMD EPYC).", "HSE06 ground state, with core levels and field gradients, in VASP (170 atoms): 3,054 s on 16 vCPUs (Intel Xeon)."]}